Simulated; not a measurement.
{"formula": "NdZnSn", "space_group": "P6_3/mmc", "property": "surface energy and work function", "of": {"face": "(1 0 -1 4)", "termination": "Zn, with Sn at 1.44 Å beneath it as cut"}, "method": {"name": "r²SCAN on a slab", "program": "our DFT code", "known_error": "In our r²SCAN tests, work functions were 0.2 eV too low on average and up to 0.7 (37 faces of 16 crystals), and five elements' mean surface energies within 21% of measurement; compounds' are untested."}, "notes": ["The surface stress is rough: in our test on one face of a metal, it went from 0.8 to 1.9 N/m with the mesh and the thickness.", "The cut isn't flat, but goes round some atoms.", "The cut breaks 15.4 Nd–Zn (3.04 to 3.71 Å), 11.6 Nd–Sn (3.26 to 3.44 Å) and 5.8 Zn–Sn (2.70 Å) bonds per nm², for the two new faces together.", "The slab is bare and stoichiometric. A learned potential (PET-OMat) chose its cut and starting positions, from which r²SCAN relaxed it. A reconstruction may have been missed, and no other thickness was tried.", "The values leave out spin–orbit coupling.", "The remaining notes are on the crystal's structure and ground state.", "Nd is calculated as trivalent, with its 4f electrons held in the core, so their moment and levels are left out. Its PAW file is pslibrary's, regenerated with an added f projector that was set by agreement with VASP.", "The ground state's values with spin–orbit coupling are our DFT code's without it, plus the changes that VASP finds in r²SCAN, since our DFT code can't add it with our PAW files that hold 4f electrons in the core."], "caution": "Some of these results are doubtful; see the notes after them.", "structure": {"cell": {"a": 4.525, "c": 16.768}, "sites": [["Nd", "2a", 0, 0, 0], ["Nd", "2b", 0, 0, 0.25], ["Zn", "4f", "1/3", "2/3", 0.1571], ["Sn", "4f", "1/3", "2/3", 0.6164]], "relaxed_in": "r²SCAN", "starting_structure": "a calculated one from the Materials Project", "slab": {"atoms": 48, "thickness_A": 11.5, "surface_cell": {"a": 4.53, "b": 22.95, "gamma": 90.0}}}, "values": {"surface_energy_J_per_m2": 1.1, "work_function_eV": 3.76, "tensile_surface_stress_averaged_over_directions_N_per_m": 1.0, "outer_atoms_move_out_from_slab_middle_A": {"Zn": -0.72}}, "ground_state": {"method": "r²SCAN", "program": "our DFT code", "energy_above_hull_meV_per_atom": 0, "magnetic_order_without_4f_moments": "none"}, "notes_on_the_results": {"notes": ["Relaxing forms new Zn–Sn bonds of 2.96 Å in place of severed ones.", "It moves Zn atoms by up to 2.0 Å, so the values are of a face that has rearranged, and may no longer end as it was cut.", "Another cut of this face gives 1.01 J/m²."]}, "run_times": {"this_property": ["The learned potential PET-OMat, first guess at the structure, which DFT may not use (12 atoms): 14 s on 4 vCPUs (AMD EPYC).", "The learned potential PET-OMat, screening and relaxations of candidate slabs, 3 runs (at most 112 atoms): from 26 s (1 face) to 6.8 min (14 faces) on 16 vCPUs, summing to 8.1 min.", "Our DFT code, r²SCAN relaxation in a fixed cell, 6 runs (cell with vacuum): from 14 s (12 atoms, 64 k-points, 5 steps) to 2.7 min (48 atoms, 16 k-points, 6 steps) on 16 vCPUs, summing to 7.6 min.", "Our DFT code, r²SCAN single point, 8 runs: from 21 s (24 atoms, 336 k-points) to 1.8 min (36 atoms, 48 k-points, cell with vacuum) on 16 vCPUs, summing to 7.2 min.", "Our DFT code, r²SCAN single point, 2 runs (12 atoms): 35 s (576 k-points) and 53 s (144 k-points, cell with vacuum) on 4 vCPUs (Intel Xeon).", "Together these used 6.2 vCPU-hours.", "These runs were for 6 cuts of its faces together."]}}